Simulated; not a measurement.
{"formula": "GdVOSe2", "space_group": "C2/m", "property": "relaxed structure and formation energy", "method": {"name": "r²SCAN", "program": "dft", "known_error": "On magnetic metals in our tests, it missed measured formation enthalpies by 0.08 eV per atom and volumes by 2% on average. Its competing phases and elements may have used any of our builds. Put on one zero, their energies agreed within 0.13 meV per atom in nine of ten, but about one magnetic run in fifty ended in another state."}, "notes": ["A learned potential took the relaxation's first steps, and DFT finished it. No distortion of lower symmetry was looked for, except any that an order of spins or orbitals brings, so the crystal may be unstable against one.", "The hull is built from a list of measured and predicted phases of these elements, in the same method. Most of those were relaxed by a learned potential and then loosely by DFT, which in a few left the potential's cell as it was.", "In our tests the cohesive energies of 22 transition metals missed by 0.4 eV per atom on average, and a compound carries its elements' errors in proportion.", "A label such as V1 counts that element's sites, in the structure's order.", "Our list of phases has no other structure of this formula, so none was compared.", "r²SCAN can give a metal moments that are too large, or that the real one lacks, and can choose the wrong order."], "caution": "Some of these results are doubtful; see the notes after them.", "values": {"formation_energy_eV_per_atom": -2.132, "energy_above_hull_meV_per_atom": 38, "cohesive_energy_eV_per_atom": 5.45, "band_gap_eV": 0.0, "states_at_fermi_level_per_eV_per_atom": 0.05, "unenhanced_sommerfeld_coefficient_mJ_per_K2_per_mol_of_atoms": 0.11, "density_g_per_cm3": 6.97, "volume_Å3_per_atom": 18.21, "magnetic_order": "antiferromagnetic", "kind_of_order_is_decided_in_this_method": true, "net_moment_μB_per_formula_unit": 0.0, "dimensions_of_bonding": 3, "is_polar": false, "nearest_neighbours_Å": {"V–O": 2.0, "Gd–O": 2.3, "V–Se": 2.54}, "neighbours": {"Gd": "3 O (2 at 2.30 and 1 at 2.37 Å) and 6 Se at 3.04 to 3.37 Å [1 more Se at 3.91 Å]", "V1": "6 Se (4 at 2.54 and 2 at 2.59 Å) [VSe₆ octahedron, angles 85 to 95°]", "V2": "2 O at 2.00 Å (180° apart) and 4 Se at 2.59 Å [VO₂Se₄ octahedron, angles 87 to 93°]", "O": "1 V at 2.00 Å and 3 Gd (2 at 2.30 and 1 at 2.37 Å)", "Se1": "3 V at 2.59 Å and 3 Gd (2 at 3.16 and 1 at 3.26 Å)", "Se2": "2 V at 2.54 Å (95° apart) and 3 Gd (2 at 3.04 and 1 at 3.37 Å)"}, "shortest_distances_of_other_pairs_Å": {"Gd–V": 3.49, "Gd–Gd": 3.7, "V–V": 3.75}, "lowest_mixture_of_other_formulas": [{"formula": "Gd2O2Se", "space_group": "P-3m1", "share_of_atoms": 0.5, "formation_energy_eV_per_atom": -3.336, "structure_is_from": "the Materials Project"}, {"formula": "V5Se8", "space_group": "C2/m", "share_of_atoms": 0.325, "formation_energy_eV_per_atom": -0.98, "structure_is_from": "the Materials Project"}, {"formula": "V3Se4", "space_group": "C2/m", "share_of_atoms": 0.175, "formation_energy_eV_per_atom": -1.047, "structure_is_from": "the Materials Project"}], "energy_above_that_mixture_meV_per_atom": 38}, "structure": {"cell": {"a": 11.608, "b": 3.747, "c": 8.38, "beta": 91.98}, "sites": [["Gd", "4i", 0.2277, 0, 0.3113], ["V", "2a", 0, 0, 0], ["V", "2d", 0, 0.5, 0.5], ["O", "4i", 0.3346, 0, 0.5576], ["Se", "4i", 0.0537, 0, 0.703], ["Se", "4i", 0.3547, 0, 0.9554]], "relaxed_in": "r²SCAN", "before_relaxation": {"source": "a guess, made by putting other elements into another crystal's structure, and relaxing or resizing it with learned potentials", "space_group": "C2/m", "cell": {"a": 11.604, "b": 3.738, "c": 8.437, "beta": 92.53}, "sites": [["Gd", "4i", 0.2288, 0, 0.3123], ["V", "2a", 0, 0, 0], ["V", "2d", 0, 0.5, 0.5], ["O", "4i", 0.3348, 0, 0.5567], ["Se", "4i", 0.0547, 0, 0.7037], ["Se", "4i", 0.3557, 0, 0.9506]]}}, "notes_on_the_results": {"notes": ["The states at the Fermi level are averaged over about 0.1 eV. Its bands overlap so little that this average may be what gives it most of them, so they and the Sommerfeld coefficient are only rough.", "Through its 3 O and 6 Se, Gd shares faces with 2 Gd and 2 V, edges with 4 Gd and 4 V, and corners with 4 Gd and 4 V. Through its 6 Se, V1 shares faces with 2 Gd, edges with 4 Gd and 2 V, and corners with 4 Gd and 4 V (V–Se–V 125°). Through its 2 O and 4 Se, V2 shares faces with 2 Gd, edges with 4 Gd and 2 V, and corners with 4 Gd and 4 V (V–Se–V 125°).", "The formation energy is relative to ferromagnetic hcp Gd, bcc V, O₂ molecules and trigonal Se.", "The relaxed crystal is itself among the listed phases, one built by analogy with a form of LaVOSe₂.", "Any gap is under 0.05 eV, as the valence and conduction bands touch or nearly do. They are at most 0.02 eV apart.", "Its bands, in r²SCAN, touch or overlap only slightly, and that functional can close a real gap."]}, "run_times": {"relaxation_and_ground_state": ["The learned potential PET-OMat, first guess at the structure, which DFT may not use (10 atoms): 9 s on 4 vCPUs (Intel Xeon).", "r²SCAN single point (10 atoms, 48 k-points, spin-polarised): 15 s on 4 vCPUs (AMD EPYC).", "r²SCAN single point, 17 runs (spin-polarised): from 10 s (10 atoms, 200 k-points, light settings) to 47 s (20 atoms, 120 k-points, light settings) on 16 vCPUs (AMD EPYC), summing to 6.2 min.", "r²SCAN relaxation, 2 runs (spin-polarised, 6 steps): 26 s (10 atoms, 240 k-points) and 72 s (20 atoms, 270 k-points) on 16 vCPUs (AMD EPYC).", "r²SCAN single point with band energies, 2 runs (20 atoms, 270 k-points, spin-polarised): 53 s (bands at 16 k-points) and 1.8 min (bands at 204 k-points) on 16 vCPUs (AMD EPYC).", "Together these used 2.8 vCPU-hours."]}}